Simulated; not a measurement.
{"formula": "Sr2BiFeO6", "space_group": "Fm-3m", "property": "band gap", "method": {"name": "HSE06, without phonons or spin–orbit coupling, but for the values that name the coupling", "program": "dft", "known_error": "In our tests on 44 magnetic insulators of 3d metals, HSE06 missed the measured gap, mostly an edge of absorption, by 0.7 eV on average, and was usually too wide."}, "notes": ["Whether the gap is direct is judged in the zone of the magnetic cell, which is twice as large as the crystal's primitive cell and folds its bands.", "That is with the moments along c, and is only an estimate, since a magnet's band edges may be other states in the two methods.", "The remaining notes are on the crystal's structure and ground state.", "r²SCAN+U can choose the wrong magnetic order, or give one to a crystal that really has none."], "caution": "The crystal's structure or ground state is in some doubt; see the notes after the results.", "values": {"band_gap_eV": 1.47, "gap_type": "direct", "least_direct_gap_eV": 1.47, "band_gap_with_spin_orbit_eV": 1.5, "sizes_of_the_largest_moments_within_atomic_spheres_μB": {"Fe": 3.97}}, "structure": {"cell": {"a": 8.11}, "sites": [["Sr", "8c", 0.25, 0.25, 0.25], ["Bi", "4a", 0, 0, 0], ["Fe", "4b", 0.5, 0.5, 0.5], ["O", "24e", 0.2556, 0, 0]], "relaxed_in": "r²SCAN+U (U = 2.5 eV on Fe)", "starting_structure": "a calculated one from the Materials Project"}, "ground_state": {"method": "r²SCAN+U", "program": "dft", "energy_above_hull_meV_per_atom": 32, "band_gap_eV": 0.74, "band_gap_with_spin_orbit_eV": 0.76, "magnetic_order": "antiferromagnetic"}, "notes_on_the_results": {"notes": ["The gap with spin–orbit coupling is HSE06's, plus the 0.03 eV that the coupling adds to the gap in r²SCAN+U on this structure.", "The coupling changes the ground state's gap by at most a third, and on average narrows its direct gaps by under a third of the least one, so the bands are taken not to be inverted by it.", "The remaining notes are on the crystal's structure and ground state.", "The crystal lies 32 meV per atom above another structure of this formula, one from Alexandria in space group P2_1/c.", "In its magnetic order, a distortion strains the crystal by up to 0.2%, which is averaged out in the structure that is given."]}, "run_times": {"this_property": ["HSE06 single point (20 atoms, 32 k-points, spin-polarised): 17 s on 16 vCPUs (AMD EPYC)."]}}